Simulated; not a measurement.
{"title": "A matched pair for the selective deposition of Mo: MoCl₅, with SiMe₃(NMe₂) as the inhibitor, on Mo(110) and on crystalline HfO₂", "precursor": "MoCl₅ [molybdenum pentachloride]", "inhibitor": "SiMe₃(NMe₂) [(dimethylamino)trimethylsilane]", "co-reactant": "H₂ [hydrogen]", "series": ["Selective deposition: MoCl₅ [molybdenum pentachloride], after SiMe₃(NMe₂) [(dimethylamino)trimethylsilane], on two surfaces. The first is bare Mo(110), and the second is each member in turn"], "method": "Plane-wave PAW DFT, on periodic slabs. Learned potentials quenched any glass and proposed the poses and paths, and r²SCAN+rVV10 refined the lowest, so it gives the structures, bond lengths and charges. The other functionals' energies are single points on those structures, with hybrids only where the slab has a gap. A lower pose or path may exist, and only a few sorts of first reaction were searched. On a layer those were up to three sorts at what is left of the surface, and one attack on the inhibitor.", "known_errors": "Such calculations failed our test of whether they predict a measured selectivity. A kinetic rule, which we fixed beforehand, turned their energies into a call of growth on one surface, on the other, or with no selectivity. It was right for 22 of 50 published cases (44%), where always saying “no selectivity” is right for 25. Of the 25 selective cases it got 6 and had 3 backwards, and it called 9 of the other 25 selective. Where all the functionals agreed it was right for 19 of 38. On 24 further cases it got 11, as does that same guess. This tests the slabs, the energies and that rule together, and says nothing of any one energy's accuracy. The simpler comparisons of rates that are given here weren't tested themselves, and neither they nor the methods' agreement should be read as a forecast of whether or where a film grows. Each surface is one small, ideal patch, which is taken to stay as it is. A rate is that of the most reactive site that was found, however scarce, so a face with few such sites can seem as reactive as one with many. Steps, grain boundaries, dirt, later reactions, the precursor's decomposition in the gas and the growth of nuclei are left out, so a ratio of first steps' rates isn't a film's selectivity. This method's transition states missed our check against measurements: r²SCAN+rVV10 put 18 of 19, mostly of small molecules on silicon and metals, lower against the gas than experiments do, and was off by 0.38 eV on average (76% of their mean size, or 3.7 decades in a rate at 250 °C), and rev-vdW-DF2 by 0.30 eV (59%). A second check judged r²SCAN+rVV10's mean errors by pass marks that we fixed beforehand. Its measurements are mostly of small molecules, and its desorptions mostly of weakly bound ones, near 200 K. The 55 free-energy barriers to desorption from metals were 22% off, mostly too high, which passes, but is no better than guessing one value for all (rev-vdW-DF2 was 30% off, mostly too low, and misses). Without Au and Ag r²SCAN+rVV10's error is 32%, which would miss. The 31 on bare oxides and graphite were 18% off, which passes (rev-vdW-DF2 was 29% off, and misses). The 20 prefactors of desorption were 1.5 decades off, mostly too high, which only just passes, but is no better than guessing one value for all. The 16 free-energy barriers to a first reaction on metals were 26% off, mostly too low, which misses (rev-vdW-DF2 was 26% off, mostly too low, and misses). The 14 free-energy barriers to a layer's decomposition on metals were 51% off, mostly too high, which misses, and is no better than guessing one value for all (rev-vdW-DF2 was 50% off, and misses). The worst was four times too high, in a perfect layer that left its fragments no free site, and 3 more layers gave no value. The 10 chances that a precursor reacts at a collision were 4.2 decades off, too high in 8, which misses, and is no better than guessing one value for all (rev-vdW-DF2 was 4.0 decades off, too high in 8, and misses). About half of those references are our estimates from the dose that saturates a face, whereas the calculation is for its best site. The 12 chances that H₂ or CH₄ reacts at a collision with a metal were 1.6 decades off, too high in 12, which passes (rev-vdW-DF2 was 1.0 decades off, too high in 10, and passes). The 43 full layers' densities were 27% off, which misses. On metals the outcome was right for 42 of 43 molecules that react on heating, and 18 of 27 that leave whole, which misses. Another 5 of its slowest cases hadn't ended. No rate was checked for a precursor of Mo, Ru or Hf, on a native oxide, or for any precursor on a layer.", "definitions": "Energies are electronic ones, in eV, with no zero-point term. A binding energy, a top and a reaction energy count from the surface and the molecule apart, and are negative where they lie lower. A reaction's top is its highest saddle, or what stands in for one, and its products may lie higher still. Its barrier is that top above the whole molecule's bound state, as it's given. No barrier was searched between that state and the gas or a path's start, so the desorption barrier is taken as the binding's size. A reaction's values are those of the site where its path was followed, and its product may lie lower at another. A table of the fastest reaction's rates takes each method's own fastest at each temperature. But on a layer each reaction's way in from the gas was followed too, and gives the top where it's the harder step. A layer's loss counts from the intact layer, with any co-reactant apart. It's that of one of the better-held molecules, so a weaker one may go sooner, and the last ones later. A method that has no value for it is given r²SCAN+rVV10's in the fates. Those and the uptakes are a freshly dosed layer's, before any co-reactant. A star marks what is bound to the surface, and ·H a molecule or ligand that has taken up a hydrogen.", "rates": {"about": "Rates are by transition-state theory, from each named method's energies on r²SCAN+rVV10's structures, with a value for each temperature. The spread is the range of the methods' logarithms. rev-vdW-DF2 and optB88-vdW are close kin, so their agreement shows little. Gases are ideal, with their translation, rigid rotation, symmetry number and spin. Calculated vibrations are r²SCAN+rVV10's harmonic ones, of the whole molecule and of the surface's light atoms that it engages. A small imaginary one counts as real, and any under 50 cm⁻¹ is raised to that. Vibrations from the clean face are r²SCAN+rVV10's harmonic ones for the same sort of state without the inhibitor, so they leave out any entropy that crowding takes. Estimated vibrations come from a rule of ours, which turns a gas's rigid motions into soft vibrations and is fitted to calculated ones, so their prefactors are only typical ones. On 919 calculated states, most of them outside that fit, it misses the free energy's thermal part by 12% on average (about 13-fold in a rate at 280 °C), and by far more with bulky ligands, so it's shifted to match a like calculated state where there is one. Every site is taken to cover 0.2 nm², to match the calculated one, to ignore its neighbours and to trap each molecule that strikes it while it's empty. Desorption follows from that by detailed balance. “At once” marks a constant over kT/h, about 10¹³ s⁻¹, where this theory fails and no spread is given. A reaction's rate is how fast an unreacted site is converted for good, if that were its only reaction. A product can fall back until its by-product leaves, or until a further step uses it up, which is assumed to take a second. Only the time that a site spends unreacted is counted, so a rate can exceed that step's. A reaction with no barrier, whose product lies below the bound molecule, is taken straight from the gas, with no wait as that molecule, so its rate is an upper limit. A layer's group that leaves as a molecule counts as lost only once it's in the gas. An H atom that splits off an arriving molecule on a metal is assumed not to return. The rate includes the wait for a molecule, so it can't exceed the collisions, and methods that all reach that limit may still differ on the barrier. Tunnelling, other conformers and a weakly bound molecule's free gliding are left out, so the spread isn't the whole error. These are single steps on an ideal face, and not rates of growth.", "celsius": [250, 400, 550], "pressures_Pa": {"precursor": 10, "inhibitor": 100, "co-reactant": 100}}, "surfaces": {"Mo(110)": {"is": "bare Mo(110)", "work_function_eV": {"r²SCAN+rVV10": 4.74}}, "crystalline HfO₂": {"is": "hydroxylated monoclinic HfO₂(-111), with 2.3 terminal OH and 2.3 bridging OH per nm²", "note": "A terminal OH can lean over to bridge two Hf at almost no change of energy, so an adsorbate can move it. On the like face of ZrO₂ every OH is bridging.", "slab's_band_edges_from_the_vacuum_eV": {"r²SCAN+rVV10": {"highest_filled": -7.01, "lowest_empty": -2.15}, "HSE06-D3(BJ)": {"highest_filled": -7.74, "lowest_empty": -1.76}}}}, "precursor_on_the_clean_surfaces": {"Mo(110)": {"cell": "1.12 nm², 64 atoms before the gas, 3×3 k-points and 510 eV", "doubts": ["Some of these results are doubtful; see the notes after them."], "whole_molecule": {"held_by": "4 bonds between its Mo and the face's Mo and 8 bonds between its Cl and the face's Mo", "shortest_distances_Å": {"its Mo to the face's Mo": 2.58, "its Cl to the face's Mo": 2.41}, "its_most_stretched_bond": "Mo–Cl, by 16%", "bader_charge_of_the_bound_molecule_e": -1.8, "binding_energy_eV": {"r²SCAN+rVV10": -6.78, "rev-vdW-DF2": -6.31, "optB88-vdW": -6.23, "spread": "0.55 eV (8%)"}, "vibrations": "calculated", "desorption": {"log10_prefactor_per_second_at_400_C": 17.4, "log10_rate_constant_per_second": {"r²SCAN+rVV10": [-46.6, -32.3, -23.3], "rev-vdW-DF2": [-42.0, -28.8, -20.4], "optB88-vdW": [-41.3, -28.2, -19.9], "spread": [5.3, 4.1, 3.4]}}}, "fastest_reaction_by_r²SCAN+rVV10_at_400_C": {"equation": "MoCl₅ → MoCl₄* + Cl*", "doubts": ["Some of these results are doubtful; see the notes after them."], "sort": "scission of its Mo–Cl bond", "bader_charge_of_the_gas's_atoms_at_its_end_e": -2.19, "reaction_energy_eV": {"r²SCAN+rVV10": -7.56, "rev-vdW-DF2": -6.98, "optB88-vdW": -6.85, "spread": "0.71 eV (9%)"}, "vibrations": "calculated", "notes_on_the_results": {"doubts": ["No barrier was found on the path to its product, so its rate is an upper limit."]}}, "notes_on_the_results": {"doubts": ["The search for poses also met a reacted state (MoCl₅ → MoCl₃* + Cl* + Cl*) at about -7.7 eV in r²SCAN+rVV10, below the bound molecule and every product on the surface that is given. No path to it is given, so the molecule may be held more firmly than these values and rates suggest."]}}, "crystalline HfO₂": {"cell": "1.31 nm², 126 atoms before the gas, 1×1 k-points and 540 eV", "doubts": ["Some of these results are doubtful; see the notes after them."], "whole_molecule": {"held_by": "1 bond between its Mo and the face's O, 2 bonds between its Cl and the face's Hf and 1 hydrogen bond between its Cl and the face's H", "shortest_distances_Å": {"its Mo to the face's O": 1.8, "its Cl to the face's Hf": 2.57, "its Cl to the face's H": 2.39}, "its_most_stretched_bond": "Mo–Cl, by 17%", "bader_charge_of_the_bound_molecule_e": -0.45, "binding_energy_eV": {"r²SCAN+rVV10": -3.24, "rev-vdW-DF2": -2.77, "optB88-vdW": -3.01, "HSE06-D3(BJ)": -3.59, "ωB97M-V": -3.44, "spread": "0.82 eV (25%)"}, "vibrations": "calculated", "desorption": {"log10_prefactor_per_second_at_400_C": 17.2, "log10_rate_constant_per_second": {"r²SCAN+rVV10": [-12.4, -5.8, -1.6], "rev-vdW-DF2": [-7.9, -2.3, 1.3], "optB88-vdW": [-10.1, -4.0, -0.2], "HSE06-D3(BJ)": [-15.7, -8.4, -3.7], "ωB97M-V": [-14.3, -7.2, -2.8], "spread": [7.8, 6.1, 5.0]}}}, "fastest_reaction_by_r²SCAN+rVV10_at_400_C": {"equation": "O–H* + MoCl₅ → O–MoCl₄* + HCl, with that O pulled off the face", "sort": "exchange of its Cl with the face's O–H", "lengths_at_its_top_Å": {"O–H, parting": 1.02, "H–Cl, forming": 1.8, "Mo–O, forming": 1.95}, "reaction_energy_with_the_by_product_in_the_gas_eV": {"r²SCAN+rVV10": -2.9, "rev-vdW-DF2": -2.37, "optB88-vdW": -2.52, "HSE06-D3(BJ)": -3.15, "spread": "0.78 eV (27%)"}, "desorption_barrier_of_the_by_product_eV": {"r²SCAN+rVV10": 0.48, "rev-vdW-DF2": 0.39, "optB88-vdW": 0.46, "HSE06-D3(BJ)": 0.46, "spread": "0.09 eV (19%)"}, "vibrations": "calculated and estimated", "log10_prefactor_per_second_at_400_C": 13.0, "notes_on_the_results": {"doubts": ["A path with a saddle 0.80 eV lower was passed over, for its poorer product or its other stages."]}}, "other_reactions": [{"equation": "MoCl₅ → MoCl₄* + Cl*", "doubts": ["Some of these results are doubtful; see the notes after them."], "r²SCAN+rVV10": {"reaction_energy_eV": -3.8}, "notes_on_the_results": {"doubts": ["At 400 °C its product mostly falls back.", "Its saddle is DFT's version of a proposed path's top, and wasn't joined to the reactants and the product, so a higher one may lie on the way."]}}], "notes_on_the_results": {"doubts": ["The face has rearranged under the bound molecule, in that 1 of its Hf–O and 1 of its O–H bonds parted. The binding includes that, and no barrier to it was searched for.", "D3's coefficients for Mo switch near these structures, by a step of about 0.11 eV for each such atom, so HSE06-D3(BJ)'s values are less sure."]}}}, "inhibitor_on_the_clean_surfaces": {"Mo(110)": {"cell": "1.12 nm², 64 atoms before the gas, 3×3 k-points and 510 eV", "whole_molecule": {"held_by": "1 bond between its N and the face's Mo", "shortest_distances_Å": {"its N to the face's Mo": 2.45}, "its_most_stretched_bond": "Si–N, by 5%", "bader_charge_of_the_bound_molecule_e": -0.12, "binding_energy_eV": {"r²SCAN+rVV10": -1.33, "rev-vdW-DF2": -1.1, "optB88-vdW": -1.15, "spread": "0.23 eV (17%)"}, "vibrations": "calculated", "desorption": {"log10_prefactor_per_second_at_400_C": 18.3, "log10_rate_constant_per_second": {"r²SCAN+rVV10": [6.1, 8.9, 10.6], "rev-vdW-DF2": [8.4, 10.6, 12.0], "optB88-vdW": [7.9, 10.3, 11.7], "spread": [2.3, 1.7, 1.4]}}}, "fastest_reaction_by_r²SCAN+rVV10_at_400_C": {"equation": "SiMe₃(NMe₂) → C₅H₁₄NSi* + H*, by C–H scission", "doubts": ["Some of these results are doubtful; see the notes after them."], "sort": "scission of one of its C–H bonds", "lengths_at_its_top_Å": {"C–H, parting": 1.43}, "bader_charge_of_the_gas's_atoms_at_its_end_e": -1.11, "reaction_energy_eV": {"r²SCAN+rVV10": -2.35, "rev-vdW-DF2": -2.03, "optB88-vdW": -1.97, "spread": "0.38 eV (16%)"}, "vibrations": "calculated", "log10_prefactor_per_second_at_400_C": 12.0, "notes_on_the_results": {"doubts": ["By r²SCAN+rVV10 at 400 °C its H could return within a second, so its rate holds only if that H is carried off.", "Its reaction energy is that of a lower form of the product, to which no way was calculated."]}}, "other_reactions": [{"equation": "SiMe₃(NMe₂) → SiC₄H₁₂N* + CH₃*", "doubts": ["Some of these results are doubtful; see the notes after them."], "r²SCAN+rVV10": {"reaction_energy_eV": -2.36}, "notes_on_the_results": {"doubts": ["At 400 °C its product mostly falls back.", "Its reaction energy is that of a lower form of the product, to which no way was calculated."]}}, {"equation": "SiMe₃(NMe₂) → SiMe₃* + NMe₂*", "doubts": ["Some of these results are doubtful; see the notes after them."], "r²SCAN+rVV10": {"reaction_energy_eV": -2.42}, "notes_on_the_results": {"doubts": ["No path was found.", "On its path the molecule comes near its periodic image, so the values include that contact."]}}]}, "crystalline HfO₂": {"cell": "1.31 nm², 126 atoms before the gas, 1×1 k-points and 540 eV", "whole_molecule": {"held_by": "1 bond between its N and the face's Hf", "shortest_distances_Å": {"its N to the face's Hf": 2.52}, "its_most_stretched_bond": "Si–N, by 6%", "bader_charge_of_the_bound_molecule_e": 0.07, "binding_energy_eV": {"r²SCAN+rVV10": -1.25, "rev-vdW-DF2": -0.98, "optB88-vdW": -1.22, "HSE06-D3(BJ)": -1.32, "ωB97M-V": -1.33, "spread": "0.35 eV (28%)"}, "vibrations": "calculated", "desorption": {"log10_prefactor_per_second_at_400_C": 19.6, "log10_rate_constant_per_second": {"r²SCAN+rVV10": [9.2, 11.6, 13.0], "rev-vdW-DF2": [11.8, "at once", "at once"], "optB88-vdW": [9.6, 11.8, 13.2], "HSE06-D3(BJ)": [8.5, 11.0, 12.6], "ωB97M-V": [8.5, 11.0, 12.5], "spread": [3.3, null, null]}}}, "fastest_reaction_by_r²SCAN+rVV10_at_400_C": {"equation": "O–H* + SiMe₃(NMe₂) → O–SiMe₃* + HNMe₂", "sort": "exchange of its NMe₂ with the face's O–H", "lengths_at_its_top_Å": {"O–H, parting": 2.32, "H–N, forming": 1.02, "Si–O, forming": 1.76}, "reaction_energy_with_the_by_product_in_the_gas_eV": {"r²SCAN+rVV10": -1.08, "rev-vdW-DF2": -0.94, "optB88-vdW": -1.09, "HSE06-D3(BJ)": -1.24, "ωB97M-V": -1.12, "spread": "0.30 eV (28%)"}, "desorption_barrier_of_the_by_product_eV": {"r²SCAN+rVV10": 0.8, "rev-vdW-DF2": 0.57, "optB88-vdW": 0.72, "HSE06-D3(BJ)": 0.77, "ωB97M-V": 0.89, "spread": "0.32 eV (40%)"}, "vibrations": "calculated", "log10_prefactor_per_second_at_400_C": 12.6}, "other_reactions": [{"equation": "SiMe₃(NMe₂) → SiMe₃* + NMe₂*, with further changes of bonds", "r²SCAN+rVV10": {"reaction_energy_eV": -2.6}, "notes_on_the_results": {"doubts": ["Bonds other than its own changed too, and the energies include that.", "A path with a saddle 0.20 eV lower was passed over, for its poorer product or its other stages."]}}]}}, "inhibitor_layers": {"Mo(110)": {"form": "a layer of SiC₅H₁₄N from SiMe₃(NMe₂), held by C–Mo and N–Mo bonds (SiMe₃(NMe₂) → SiC₅H₁₄N* + ½ H₂)", "molecules_in_the_cell": 3, "molecules_per_nm2": 2.0, "height_Å": 5.5, "bonds_to_the_face": {"C–Mo": {"for_each_molecule": 2.3, "mean_Å": 2.36}, "N–Mo": {"for_each_molecule": 1.0, "mean_Å": 2.44}}, "share_of_the_face_hidden_from_above": 0.82, "widest_opening_from_above_Å": 1.9, "widest_opening_with_one_missing_Å": 7.2, "energy_of_adding_the_first_eV": {"r²SCAN+rVV10": -1.64, "rev-vdW-DF2": -1.46, "optB88-vdW": -1.42, "spread": "0.22 eV (13%)"}, "loss_by_heat": {"equation": "C₅H₁₄NSi* → CH₂* + C₄H₁₂NSi*", "doubts": ["Only the scission of one of each molecule's Si–C bonds was searched. Its other bonds may part far sooner.", "Some of these results are doubtful; see the notes after them."], "reaction_energy_eV": {"r²SCAN+rVV10": -0.34, "rev-vdW-DF2": -0.27, "optB88-vdW": -0.13, "spread": "0.21 eV (62%)"}, "vibrations": "calculated and estimated", "log10_rate_of_crossing_its_top_per_molecule_per_second": {"r²SCAN+rVV10": [10.1, 10.6, 11.0], "rev-vdW-DF2": [10.3, 10.8, 11.1], "optB88-vdW": [9.4, 10.1, 10.5], "spread": [0.9, 0.7, 0.6]}, "notes_on_the_results": {"doubts": ["By r²SCAN+rVV10 at 400 °C its product mostly falls back, so its rate of crossing is an upper limit on its decomposing by this path.", "In C₅H₁₄NSi* → CH₂* + C₄H₁₂NSi* nothing was followed to the gas. Its products lie where the path ended, which may be far above their lowest places. So the molecule may decompose nearly as fast as it crosses that top."]}}, "loss_by_H₂": {"equation": "C₅H₁₄NSi* + H₂ → SiMe₃(NMe₂) + H*", "doubts": ["Some of these results are doubtful; see the notes after them."], "reaction_energy_with_the_by_product_in_the_gas_eV": {"r²SCAN+rVV10": 0.46, "rev-vdW-DF2": 0.46, "optB88-vdW": 0.58, "spread": "0.12 eV (26%)"}, "vibrations": "calculated", "notes_on_the_results": {"doubts": ["Its path passes through a minimum at -1.47 eV in r²SCAN+rVV10, and its rate includes the wait there, with another state's vibrations standing in for that minimum's.", "This is of H₂'s binding. The bound molecule has a bond far longer than in the gas (H–H, by 25%), so it's only loosely called whole.", "The layer is crowded, in that its weakest molecule gains 0.4 eV less than a lone one in r²SCAN+rVV10. Any one molecule's loss can relieve that, so a fast loss may only thin the layer."]}}}, "crystalline HfO₂": {"form": "a layer of SiC₃H₉ from SiMe₃(NMe₂), held by Si–O bonds, in place of some of the face's H (SiMe₃(NMe₂) + H* → SiC₃H₉* + C₂H₇N)", "molecules_in_the_cell": 4, "molecules_per_nm2": 3.1, "height_Å": 3.8, "bonds_to_the_face": {"Si–O": {"for_each_molecule": 1.0, "mean_Å": 1.64}}, "share_of_the_face_hidden_from_above": 0.91, "widest_opening_from_above_Å": 1.7, "widest_opening_with_one_missing_Å": 3.2, "face's_protons_left_in_the_cell": {"O–H": 2}, "energy_of_adding_the_first_eV": {"r²SCAN+rVV10": -1.08, "rev-vdW-DF2": -0.91, "optB88-vdW": -1.05, "HSE06-D3(BJ)": -1.2, "ωB97M-V": -1.12, "spread": "0.29 eV (27%)"}, "loss_by_heat": {"equation": "C₃H₉OSi* + H* → C₃H₁₀OSi", "doubts": ["Some of these results are doubtful; see the notes after them."], "reaction_energy_with_the_by_product_in_the_gas_eV": {"r²SCAN+rVV10": 1.95, "rev-vdW-DF2": 1.66, "optB88-vdW": 1.95, "HSE06-D3(BJ)": 2.09, "ωB97M-V": 2.09, "spread": "0.43 eV (22%)"}, "vibrations": "calculated", "log10_rate_per_molecule_per_second": {"r²SCAN+rVV10": [1.3, 5.2, 7.6], "rev-vdW-DF2": [4.1, 7.2, 8.7], "optB88-vdW": [1.3, 5.2, 7.6], "HSE06-D3(BJ)": [-0.1, 4.1, 6.7], "ωB97M-V": [-0.1, 4.2, 6.8], "spread": [4.2, 3.1, 2.0]}, "notes_on_the_results": {"doubts": ["A path with a saddle 0.14 eV lower was passed over, for its poorer product or its other stages.", "The step C₃H₉OSi* + H* → C₃H₁₀OSi uses up a cell's 2 remaining acidic H, so by itself it can take at most 2 of its 4 molecules, and only thins the layer.", "The layer is crowded, in that its weakest molecule gains 0.4 eV less than a lone one in r²SCAN+rVV10. Any one molecule's loss can relieve that, so a fast loss may only thin the layer."]}}}}, "precursor_on_a_layer_with_one_molecule_missing": {"Mo(110)": {"note": "These take the layer as given, though r²SCAN+rVV10 doesn't show it to stay at 250 or 400 or 550 °C.", "cell": "1.54 nm², with 130 atoms in the slab and its layer, 2×2 k-points and a cutoff of 510 eV", "not_searched": ["No further reaction was searched, since in the learned potential the precursor reacts freely with the face itself."], "whole_molecule": {"held_by": "bonding of its Mo to the face's Mo and bonding of its Cl to the face's Mo", "shortest_distances_Å": {"its Cl to the face's Mo": 2.45, "its Mo to the face's Mo": 2.63}, "height_of_its_Mo_above_the_undisturbed_layer's_highest_heavy_atom_Å": -2.5, "bader_charge_of_the_bound_molecule_e": -1.97, "binding_energy_eV": {"r²SCAN+rVV10": -7.35, "rev-vdW-DF2": -6.75, "optB88-vdW": -6.74, "spread": "0.61 eV (8%)"}, "vibrations": "estimated", "desorption": {"log10_prefactor_per_second_at_400_C": 18.1, "log10_rate_constant_per_second": {"r²SCAN+rVV10": [-51.4, -35.9, -26.1], "rev-vdW-DF2": [-45.7, -31.4, -22.4], "optB88-vdW": [-45.6, -31.4, -22.4], "spread": [5.8, 4.5, 3.7]}}}, "fastest_reaction_by_r²SCAN+rVV10_at_400_C": {"equation": "MoCl₅ → MoCl₄* + Cl*", "doubts": ["Some of these results are doubtful; see the notes after them."], "sort": "scission of its Mo–Cl bond", "reaction_energy_eV": {"r²SCAN+rVV10": -7.4, "rev-vdW-DF2": -6.86, "optB88-vdW": -6.82, "spread": "0.58 eV (8%)"}, "vibrations": "from the clean face and estimated", "notes_on_the_results": {"doubts": ["No barrier was found on the path to its product, so its rate is an upper limit.", "That nothing hinders its way from the gas is the learned potential's finding alone."]}}, "other_reactions": [{"equation": "MoCl₅ → its products* (Mo–Cl parted)", "doubts": ["Some of these results are doubtful; see the notes after them."], "r²SCAN+rVV10": {"reaction_energy_eV": -7.59}, "notes_on_the_results": {"doubts": ["No barrier was found.", "That nothing hinders its way from the gas is the learned potential's finding alone."]}}]}, "crystalline HfO₂": {"note": "These take the layer as given, though r²SCAN+rVV10 doesn't show it to stay at 250 or 400 or 550 °C.", "cell": "1.31 nm², with 162 atoms in the slab and its layer, 1×1 k-points and a cutoff of 540 eV", "not_searched": ["The products of scission of its Mo–Cl bond didn't keep their bonds as DFT relaxed them."], "whole_molecule": {"held_by": "bonding of its Mo to the face's O, bonding of its Cl to the face's Hf and hydrogen bonding of its Cl to the face's H", "shortest_distances_Å": {"its Cl to the face's Hf": 2.56, "its Mo to the face's O": 2.02}, "height_of_its_Mo_above_the_undisturbed_layer's_highest_heavy_atom_Å": -1.7, "bader_charge_of_the_bound_molecule_e": -0.35, "binding_energy_eV": {"r²SCAN+rVV10": -1.4, "rev-vdW-DF2": -0.96, "optB88-vdW": -1.21, "HSE06-D3(BJ)": -1.66, "spread": "0.70 eV (50%)"}, "vibrations": "estimated", "desorption": {"log10_prefactor_per_second_at_400_C": 19.1, "log10_rate_constant_per_second": {"r²SCAN+rVV10": [6.4, 9.2, 11.0], "rev-vdW-DF2": [10.7, 12.6, "at once"], "optB88-vdW": [8.2, 10.7, 12.2], "HSE06-D3(BJ)": [3.9, 7.3, 9.5], "spread": [6.8, 5.3, null]}}}, "other_reactions": [{"equation": "O–[C₃H₉Si]* + MoCl₅ → O–MoCl₄* + [C₃H₉Si]Cl, where the inhibitor's group is in square brackets", "doubts": ["Some of these results are doubtful; see the notes after them."], "r²SCAN+rVV10": {"reaction_energy_with_the_by_product_in_the_gas_eV": -2.09}, "notes_on_the_results": {"doubts": ["The search met a form of the layer that lies 0.25 eV below the one that it was given, and its energies count from that.", "Other bonds changed too, or an inhibitor was pushed up, and the energies include that."]}}], "notes_on_the_results": {"doubts": ["The search met a form of the layer that lies 0.25 eV below the one that it was given, and its energies count from that."]}}}, "comparison": {"about": "These are calculated steps on ideal slabs, and no forecast of whether or where a film grows, even where the methods agree. A rule that we built on such steps called 22 of 50 published cases of selective deposition rightly (44%), where always saying “no selectivity” gets 25. What follows comes from the same states as the rates above. The precursor's uptake is how often an empty site gains it for at least a second. Where the bound molecule stays that long, every collision is assumed to count, less any that a calculated saddle before that state turns back. Otherwise it's the collisions times the chance of its likeliest reaction that leaves its central atom there. It has a range where a product can fall back or carry that atom off, or where the whole molecule, if it ignored its neighbours, would fill most sites but leaves within a second, as the further step that uses that state up takes a second or no time. Where r²SCAN+rVV10 has a by-product leave within that second, its calculated exit is the further step, and gives no range. By our own criterion the inhibitor stays where a lone molecule takes the layer's form within 100 s at 100 Pa, and then can't return to the gas within a second. A form that loses an H to a metal, or an acidic one to a bare metallic nitride's N or a metal's adsorbed O (whose hop to the metal is assumed), stays instead unless it's over 0.2 eV uphill in free energy, with that H adsorbed or gone as H₂ at 0.1 Pa, and always where we lack the H's energy. The layer is then taken to be complete, unless heat removes one of its molecules, or takes one over the top of a scission on a metal (other than a β hydrogen's), within a second, which may only thin it, and the precursor then has no rate. Nor has it where a form that wouldn't last crosses such a top, or loses one of two fragments other than H, sooner than it returns to the gas. Otherwise, where no form stays the surface is taken to be clean, though a few molecules may still break there, and where only another form does, whose layer wasn't calculated, the precursor has no rate. A layer is full by our own cut-off on what a further molecule gains, and a missing molecule's site is as it was before the inhibitor came. Further bonds, cross-links and reactions of a molecule's leftover ligands are left out, and only a few sorts of loss were searched. A form that has given off a by-product is assumed not to return, though on a hydroxylated oxide it might, by taking a neighbouring OH's proton.", "the_inhibitor's_fate": {"Mo(110)": {"note": "These leave out a possible way of decomposing, which wasn't searched.", "r²SCAN+rVV10": ["thins or decomposes", "thins or decomposes", "thins or decomposes"], "rev-vdW-DF2": ["thins or decomposes", "thins or decomposes", "thins or decomposes"], "optB88-vdW": ["thins or decomposes", "thins or decomposes", "thins or decomposes"]}, "crystalline HfO₂": {"r²SCAN+rVV10": ["is thinned by heat", "is thinned by heat", "is thinned by heat"], "rev-vdW-DF2": ["is thinned by heat", "is thinned by heat", "is thinned by heat"], "optB88-vdW": ["is thinned by heat", "is thinned by heat", "is thinned by heat"], "HSE06-D3(BJ)": ["stays", "is thinned by heat", "is thinned by heat"], "ωB97M-V": ["stays", "is thinned by heat", "is thinned by heat"]}}, "log10_of_the_precursor's_uptake_on_Mo(110)_over_that_on_crystalline HfO₂": {"without the inhibitor": {"r²SCAN+rVV10": [0.0, 0.0, 0.0], "rev-vdW-DF2": [0.0, 0.0, 0.0], "optB88-vdW": [0.0, 0.0, 0.0], "spread": [0.0, 0.0, 0.0]}}, "at_400_C": {"without the inhibitor": "By r²SCAN+rVV10, on Mo(110) the precursor binds by 6.8 eV and stays, and is assumed to be taken up at every collision, which is an upper limit, as any barrier on its way in is left out. On crystalline HfO₂ the precursor binds by 3.2 eV and stays, and is assumed to be taken up at every collision, which is an upper limit, as any barrier on its way in is left out. On crystalline HfO₂ the face has to rearrange to reach its bound state. Its calculated uptake is within tenfold on the two by all 3 methods. It's over 1 s⁻¹ on both by all 3 methods."}}, "run_times": {"about": "Measured hours of all the calculations that this pair draws on, most of which other records share. A card is a GPU.", "programs": ["dft", "dft", "PET-MAD-S 1.6.0", "dft-python", "simple-dftd3 1.7"], "r²SCAN+rVV10": {"core_hours": 2068.7}, "rev-vdW-DF2": {"core_hours": 155.18}, "optB88-vdW": {"core_hours": 167.38}, "HSE06-D3(BJ)": {"core_hours": 430.48, "card_hours": 0.01}, "ωB97M-V": {"core_hours": 585.14, "card_hours": 0.02}, "searches, and other runs": {"core_hours": 636.13, "card_hours": 0.34}}}